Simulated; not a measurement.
{"formula": "K4NpO2(SO4)2Cl", "space_group": "P2/c", "property": "relaxed structure and formation energy", "method": {"name": "r²SCAN+U (U = 1 eV on Np)", "program": "dft", "known_error": "On 18 oxides and halides of Np and Pu in our tests, each left out of the fit of its elements' energies, it missed measured formation enthalpies by 0.04 eV per atom on average, but, partly against estimated enthalpies, it put some halides 0.05 to 0.27 too low."}, "notes": ["A learned potential took the relaxation's first steps, and DFT finished it. No distortion of lower symmetry was looked for, except any that an order of spins or orbitals brings, so the crystal may be unstable against one.", "The values with spin–orbit coupling rest on a further run, with no atom moved and the spins started along c. All the others leave it out.", "The hull is built from a list of measured and predicted phases of these elements, in the same method. Most of those were relaxed by a learned potential and then loosely by DFT, which in a few left the potential's cell as it was.", "The energies of the metals with a U, and of O₂, F₂ and Cl₂, each have a shift that is fitted to measured formation enthalpies.", "In our tests on halides, partly against estimated enthalpies, the method favoured trivalent Np too much, by up to 0.25 eV per atom, which bears on the energy above the hull.", "A label such as K1 counts that element's sites, in the structure's order.", "The formation energy is relative to bcc K, Np's fitted energy, orthorhombic S₈, Cl₂'s fitted energy and O₂'s fitted energy.", "Our list of phases has no other structure of this formula, so none was compared.", "The moments on neptunium are the spins alone, without the orbital moment, which opposes the spin and is usually as large or larger. The real moments on neptunium, and their order, may be quite different, or they may vanish.", "Neptunium has no stable isotope, so this crystal is radioactive.", "The formation energy isn't corrected for spin–orbit coupling.", "In our tests on NpO₂ and PuO₂, the gap in r²SCAN+U was 0.9 to 1.4 eV too narrow (against the measured gaps in McCleskey et al., J. Appl. Phys. 113, 013515, 2013).", "r²SCAN+U can choose the wrong magnetic order, or give one to a crystal that really has none."], "caution": "Some of these results are doubtful; see the notes after them.", "structure": {"cell": {"a": 10.029, "b": 4.532, "c": 15.547, "beta": 115.53}, "sites": [["K", "4g", 0.1654, 0.2339, 0.1062], ["K", "4g", 0.4352, 0.2289, 0.871], ["Np", "2e", 0, 0.7399, 0.25], ["S", "4g", 0.2033, 0.3465, 0.4318], ["Cl", "2f", 0.5, 0.2662, 0.25], ["O", "4g", 0.0849, 0.2317, 0.3388], ["O", "4g", 0.1529, 0.2613, 0.7159], ["O", "4g", 0.1708, 0.2568, 0.5113], ["O", "4g", 0.189, 0.3261, 0.9199], ["O", "4g", 0.3501, 0.2532, 0.4441]], "relaxed_in": "r²SCAN+U (U = 1 eV on Np)", "before_relaxation": {"source": "a calculated one from the Materials Project", "space_group": "P2/c", "cell": {"a": 10.238, "b": 4.582, "c": 15.729, "beta": 115.95}, "sites": [["K", "4g", 0.1676, 0.2358, 0.1065], ["K", "4g", 0.4348, 0.2282, 0.8699], ["Np", "2e", 0, 0.7382, 0.25], ["S", "4g", 0.2042, 0.3433, 0.4311], ["Cl", "2f", 0.5, 0.267, 0.25], ["O", "4g", 0.0862, 0.2287, 0.3381], ["O", "4g", 0.1508, 0.2612, 0.7151], ["O", "4g", 0.1728, 0.2549, 0.5105], ["O", "4g", 0.1894, 0.3307, 0.9187], ["O", "4g", 0.3496, 0.2506, 0.4441]]}}, "values": {"formation_energy_eV_per_atom": -2.323, "energy_above_hull_meV_per_atom": 0, "band_gap_eV": 2.71, "gap_is_direct": true, "least_direct_gap_eV": 2.71, "density_g_per_cm3": 3.4, "volume_Å3_per_atom": 17.71, "magnetic_order": "ferromagnetic", "kind_of_order_is_decided_in_this_method": false, "net_moment_μB_per_formula_unit": 2.0, "band_gap_with_spin_orbit_eV": 2.61, "dimensions_of_bonding": 3, "is_polar": false, "nearest_neighbours_Å": {"S–O": 1.46, "Np–O": 1.83, "K–O": 2.68, "K–Cl": 3.13}, "neighbours": {"K1": "7 O at 2.68 to 3.07 Å and 1 Cl at 3.13 Å", "K2": "6 O (5 at 2.75 to 2.91 and 1 at 3.57 Å) and 2 Cl at 3.17 and 3.20 Å [1 more O at 3.93 Å]", "Np": "8 O (2 at 1.83 and 6 at 2.52 to 2.63 Å, the nearest two 180° apart) [distorted NpO₈ hexagonal bipyramid]", "S": "4 O at 1.46 to 1.51 Å", "Cl": "6 K (2 at 3.13, 2 at 3.17 and 2 at 3.20 Å)", "O1": "1 S at 1.51 Å, 2 Np at 2.57 and 2.63 Å and 1 K at 2.98 Å", "O2": "1 Np at 1.83 Å and 3 K (1 at 2.82, 1 at 2.85 and 1 at 2.89 Å)", "O3": "1 S at 1.47 Å and 4 K (3 at 2.68 to 3.07 and 1 at 3.57 Å)", "O4": "1 S at 1.49 Å, 1 Np at 2.52 Å and 2 K at 2.91 and 3.04 Å", "O5": "1 S at 1.46 Å and 3 K (1 at 2.75, 1 at 2.76 and 1 at 2.89 Å)"}, "shortest_distances_of_other_pairs_Å": {"K–S": 3.45, "K–Np": 3.94}, "lowest_mixture_of_other_formulas": [{"formula": "K2SO4", "space_group": "Pnma", "share_of_atoms": 0.632, "formation_energy_eV_per_atom": -2.132, "structure_is_from": "the Materials Project"}, {"formula": "K2NpO2Cl4", "space_group": "C2/m", "share_of_atoms": 0.125, "formation_energy_eV_per_atom": -2.315, "structure_is_from": "OQMD"}, {"formula": "Np2O5", "space_group": "C2/c", "share_of_atoms": 0.121, "formation_energy_eV_per_atom": -3.232, "structure_is_from": "the Materials Project"}, {"formula": "KNp(SO4)2", "space_group": "P-1", "share_of_atoms": 0.083, "formation_energy_eV_per_atom": -2.286}, {"formula": "K2S2O7", "space_group": "C2/c", "share_of_atoms": 0.038, "formation_energy_eV_per_atom": -1.902, "structure_is_from": "the Materials Project"}], "energy_above_that_mixture_meV_per_atom": -31}, "notes_on_the_results": {"notes": ["The lowest orders that were compared lie within 1 meV per magnetic atom of each other, so in this method the crystal would order only below about 10 K, if at all, unless other pairs of spins couple more strongly.", "The relaxed crystal is itself among the listed phases, one from the Materials Project, and the Materials Project or the COD lists a sample in its space group.", "The magnetic order is undecided, since the lowest states are too close to rank with confidence.", "An order of the f orbitals shifts atoms by up to 0.03 Å, which is averaged out in the structure that is given.", "Occupations of the f shells' natural orbitals, out of 1 for each spin, with U = 1 eV on Np: Np, majority 1.00 × 2, 0.57, 0.22 × 2, 0.05, 0.01 and minority 0.48, 0.17 × 2, 0.05, 0.01 × 3. These 5f orbitals are found without spin–orbit coupling, which would mix them, so the real states are combinations of them.", "The electrons with a U may settle in several states, and this is the lowest that a search found in this cell. The orbitals with a U have less symmetry than the starting structure, and the atoms were free to follow.", "The band gap is direct, at the zone-boundary point k = (0, 0.5, 0.5). Both edges of the gap belong to the majority spin. The conduction bands are as low at the zone-boundary point k = (0.5, 0, 0), to within 0.01 eV. Here k is in the reciprocal axes of the conventional cell."]}, "run_times": {"relaxation_and_ground_state": ["The learned potential PET-OMat, first guess at the structure, which DFT may not use (36 atoms): 8 s on 4 vCPUs (Intel Xeon).", "r²SCAN+U single point, 28 runs: from 17 s (36 atoms, 12 k-points, spin-polarised, light settings) to 6.0 min (36 atoms, 16 k-points, spin-polarised) on 16 vCPUs (AMD EPYC), summing to 28 min.", "r²SCAN+U search for the lowest filling of the orbitals (36 atoms, 6 k-points, spin-polarised, light settings): 11 min on 4 vCPUs (AMD EPYC).", "r²SCAN+U search for the lowest filling of the orbitals, 2 runs (36 atoms, 6 k-points, spin-polarised, light settings): 33 s to 3.4 min each on 16 vCPUs (AMD EPYC).", "r²SCAN+U relaxation, 5 runs (36 atoms, spin-polarised): from 99 s (16 k-points, 2 steps) to 9.5 min (60 k-points, 2 steps) on 16 vCPUs (AMD EPYC), summing to 28 min.", "r²SCAN+U single point with band energies, 3 runs (36 atoms, spin-polarised): from 65 s (12 k-points, bands at 17 k-points) to 3.3 min (60 k-points, bands at 86 k-points) on 16 vCPUs (AMD EPYC), summing to 7.6 min.", "r²SCAN+U+SOC single point with band energies (36 atoms, 12 k-points, bands at 17 k-points): 7.8 min on 16 vCPUs (AMD EPYC).", "Together these used 21 vCPU-hours."]}}